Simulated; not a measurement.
{"material": "amorphous Zr₆₃Si₂₉Y₈ oxide", "nominal_atomic_percent": {"O": 66.22, "Si": 9.8, "Y": 2.7, "Zr": 21.28}, "how_its_cells_were_made": "The learned potential PET-MAD-S 1.6 cooled 6 melts of about 99 atoms (starting temperature 3700 to 4300 K) at 81 to 94 K/ps, with its pressure corrected to DFT's, to 45% of their starting temperature, and then to 300 K in a few ps. VASP, in r²SCAN+rVV10 without spin, then relaxed each glass's atoms and volume at 0 K. Springs kept the hot anions from pairing. So fast a quench leaves more disorder than a real glass has, and the composition may really crystallise or unmix.", "cell": "Number 4 of 6. One cell's values scatter about the glass's.", "atoms_in_the_cell": {"O": 65, "Si": 10, "Y": 2, "Zr": 21}, "structure": {"method": "A learned potential's quench, last relaxed in r²SCAN+rVV10 by our DFT code.", "cubic_cell_side_angstrom": 10.839, "positions_angstrom": {"O": [[3.51, 4.97, 4.85], [10.5, 9.4, 9.31], [10.34, 5.56, 6.38], [3.8, 6.16, 1.76], [10.09, 7.05, 1.74], [9.35, 2.64, 3.64], [7.52, 2.09, 1.99], [5.83, 0.05, 9.67], [8.92, 0.36, 7.0], [2.15, 8.02, 0.68], [4.11, 7.72, 6.04], [6.26, 5.63, 6.58], [9.48, 4.51, 1.4], [5.57, 4.25, 2.85], [7.24, 2.14, 10.19], [8.54, 10.26, 4.74], [3.41, 1.26, 4.47], [2.3, 0.08, 2.35], [7.82, 4.72, 8.63], [6.54, 7.9, 0.78], [9.51, 0.25, 2.38], [4.32, 2.36, 10.47], [4.9, 10.21, 5.39], [2.42, 4.81, 7.56], [3.66, 1.14, 8.1], [6.11, 6.73, 8.96], [3.5, 8.85, 3.31], [6.67, 8.37, 5.95], [2.15, 9.2, 8.32], [5.79, 2.21, 4.64], [7.56, 9.58, 8.22], [9.07, 6.89, 10.15], [6.34, 1.55, 7.24], [4.9, 9.18, 7.88], [8.08, 9.89, 0.11], [8.54, 7.33, 7.73], [1.57, 7.21, 3.39], [0.62, 6.82, 8.9], [0.04, 9.35, 1.01], [5.56, 6.84, 3.79], [10.71, 9.12, 3.73], [0.65, 0.37, 7.58], [4.45, 1.64, 2.07], [1.2, 0.6, 10.54], [8.91, 7.53, 5.07], [10.18, 2.68, 6.87], [9.94, 2.14, 0.88], [10.12, 4.29, 9.71], [7.83, 5.92, 2.89], [3.86, 10.67, 0.25], [9.54, 1.32, 9.15], [8.2, 8.87, 2.57], [3.58, 3.02, 6.49], [1.93, 3.1, 10.01], [1.91, 3.04, 1.87], [8.04, 4.44, 5.06], [5.18, 4.26, 8.58], [10.31, 5.46, 3.76], [1.35, 3.71, 5.16], [1.85, 6.82, 5.84], [10.75, 8.81, 6.7], [6.08, 10.36, 1.9], [6.81, 4.95, 0.46], [3.44, 6.38, 9.91], [1.35, 5.71, 0.57]], "Si": [[7.2, 9.28, 1.38], [2.59, 4.26, 6.03], [9.12, 1.83, 2.27], [5.18, 8.88, 6.32], [9.41, 5.78, 2.42], [2.81, 6.52, 0.51], [6.33, 5.32, 8.17], [9.24, 9.78, 3.41], [0.6, 9.6, 7.96], [10.13, 1.26, 7.6]], "Y": [[2.71, 6.99, 7.93], [3.58, 3.2, 3.41]], "Zr": [[3.42, 6.97, 4.28], [0.58, 3.87, 0.44], [2.67, 1.52, 0.69], [9.79, 5.84, 8.3], [7.18, 6.47, 5.03], [8.22, 3.88, 10.52], [3.84, 10.32, 9.14], [5.78, 1.19, 0.5], [10.2, 0.1, 10.82], [1.54, 9.04, 2.41], [3.54, 3.21, 8.71], [0.14, 7.17, 4.92], [10.12, 3.88, 5.25], [0.04, 7.6, 10.79], [5.92, 6.07, 1.84], [7.44, 0.75, 8.58], [7.52, 7.99, 9.47], [7.06, 3.29, 3.72], [4.19, 10.74, 3.25], [4.69, 1.34, 6.15], [8.61, 9.14, 6.47]]}}, "density": {"method": "The volume that VASP's r²SCAN+rVV10 gave after the learned potential's quench.", "known_error": "It was 4% from the measured density (root mean square) in 45 oxide glasses and dense films.", "g_per_cm3": 4.45}, "thermal_conductivity": {"method": "Calculated by the harmonic theory of Allen and Feldman, in r²SCAN+rVV10 without spin, by our plane-wave PAW DFT code. That relaxed the cell's atoms again at its volume, to 0.003 eV/Å, and found its force constants by perturbation theory, at 500 eV and Γ. They were interpolated to 4×4×4 wavevectors, with the long-ranged forces of the Born charges. A mode's diffusivity sums its couplings to the others by the heat flux, and we gave that sum's delta function a Gaussian's standard deviation of 1.2 meV, which is four spacings of the lower half of the modes. The modes have Bose–Einstein statistics, and the structure is frozen at every temperature. Anharmonicity, the long free paths of sound waves, any electrons' heat and a film's interfaces are left out.", "known_error": "It usually reads low, and it failed its check on films. For about 55 bulk oxide glasses at room temperature, it gave a median 0.8 of the measured value, and 0.65 to 1.1 for eight in ten. About a quarter of those were measured as diffusivities, which we multiplied by our own heat capacities. For 19 oxide and nitride films the median was 0.8 too, but that range was 0.5 to 1.6, and it predicted the changes between one laboratory's films no better than assuming none. In–Zn and In–Ga–Zn oxides read 0.45 to 0.75, and no oxide of Hf or Zr could be checked. Other temperatures are nearly unchecked, and the cold values can be much lower still, as Si₃N₄'s was at 100 K.", "at_300_k_w_per_m_k": 0.823, "along_x_y_and_z_at_300_k_w_per_m_k": [0.795, 0.804, 0.871], "by_temperature_w_per_m_k": {"100 K": 0.408, "150 K": 0.569, "200 K": 0.683, "250 K": 0.764, "300 K": 0.823, "400 K": 0.899, "500 K": 0.944, "600 K": 0.971}}, "dielectric_response": {"method": "Perturbation theory in r²SCAN+rVV10 by our DFT code, on a shifted 2×2×2 mesh, with the ions' part from the harmonic modes at Γ. One soft mode can dominate that part in a cell.", "known_error": "These weren't themselves checked against measurements. In 356 oxide cells both constants were a median 2% above those of a method in VASP, whose static constant erred by about 25% against measured oxides. That one was 1.6 to 1.8 times too high for five of nine films with much La or Zr, and only 0.4 to 0.6 of the four highest measured constants, those of Nb₂O₅, SrTa₂O₆, LaLuO₃ and a bismuth borate.", "electronic_dielectric_constant": 3.77, "static_dielectric_constant": 14.2, "mean_born_charges_e": {"O": -2.27, "Si": 3.56, "Y": 4.04, "Zr": 4.95}}, "run_times": ["r²SCAN+rVV10 relaxation, perturbation theory with a field and Allen–Feldman sums in our DFT code (98 atoms): 464 s on 16 vCPUs (AMD EPYC)."]}